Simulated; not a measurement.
{"formula": "Ta6CrAl", "space_group": "Pm-3", "property": "magnetocrystalline anisotropy and orbital moments", "method": {"name": "r²SCAN with spin–orbit coupling, by second variation with a local stand-in for r²SCAN's exchange–correlation kernel in the spins' response", "program": "dft", "known_error": "We haven't tested its orbital moments against measurements."}, "notes": ["Orbital moments are means over a site's atoms, within atomic spheres, in second variation, and positive where parallel to the atom's spin.", "The finest k-mesh has 250 points, with 85 empty bands and a smearing of 0.1 eV.", "The remaining notes are on the crystal's structure and ground state.", "r²SCAN puts the magnetic metals Cr, Fe and Co too low in energy beside many of their compounds, so one that has been made can seem unstable, most of all where that element is among its competing phases.", "r²SCAN can give a metal moments that are too large, or that the real one lacks, and can choose the wrong order."], "structure": {"cell": {"a": 5.159}, "sites": [["Ta", "6f", 0.2471, 0, 0.5], ["Cr", "1a", 0, 0, 0], ["Al", "1b", 0.5, 0.5, 0.5]], "relaxed_in": "r²SCAN", "starting_structure": "a guess, made by putting other elements into a known structure and scaling its cell"}, "values": {"anisotropy_constant_MJ_per_m3": null, "spin_magnetisation_T": 0.11, "orbital_moments_μB": {"spins along a": {"Ta": -0.021, "Cr": -0.109, "Al": 0.003}}}, "ground_state": {"method": "r²SCAN", "program": "dft", "energy_above_hull_meV_per_atom": 56, "magnetic_order": "ferromagnetic"}, "notes_on_the_results": {"notes": ["Spin–orbit coupling is added to the collinear state by second variation. In r²SCAN the spin moments within atomic spheres are Ta −0.11, Cr 2.47 μB.", "The crystal and its order are cubic, so to second order in the coupling no direction is favoured. The fourth-order constant that is left isn't calculated. In a metal it is usually some hundredths of a MJ/m³, but can be much more where an atom has a large orbital moment."]}, "run_times": {"this_property": ["r²SCAN single point with force-theorem magnetic anisotropy (8 atoms, 250 k-points, spin-polarised): 40 s on 4 vCPUs (AMD EPYC)."]}}